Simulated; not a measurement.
{"material": "amorphous Y₀.₈Ta₀.₂O₁.₇ on SiGe₃", "family": "amorphous insulators on silicon, germanium and other cubic channels", "design": {"channel": "SiGe3", "host": "Y", "guest": "Ta", "share": 0.2, "nitrogen": 0}, "what": "one periodic stack of amorphous Y₀.₈Ta₀.₂O₁.₇ and SiGe₃(001), with two interfaces", "formula": "Ta9Y35Ge64O91Si24", "method": "A stack is periodic, with two abrupt interfaces on SiGe₃(001), and has no native oxide, interlayer, hydrogen or fixed charge. The insulator has just enough extra anions to take the electrons of the faces' cut bonds. The channel is an unstrained, ordered cell of eight atoms, and not a random alloy. The insulator was melted and quenched between the faces by the learned potential PET-MAD, with every mass set to 25 u, under restraints that keep the channel whole, its back bonds free of anions, the anions apart and the film unpolarised. Then r²SCAN relaxed it for up to about eight steps at one k-point, with the channel's inner planes held, and lined up the two sides by the potentials at their atoms. The insulator's edges are medians over 6 cells of the glass alone, which PET-MAD quenched and r²SCAN relaxed. They are from PBE0 with 1/ε∞ of exact exchange, in one snapshot of PET-MAD's zero-point and 300 K vibrations. The channel's edges are HSE06's at r²SCAN's lattice, with the valence edge raised as spin–orbit coupling raises r²SCAN's. The code is our DFT code, but for the channel's lattice and spin–orbit shift and the glass's ε∞, which are VASP's.", "check_against_measurements": {"summary": "This method failed its check, against internal photoemission from one group on 12 channels and photoemission from seven groups on silicon. Between channels, a change in the insulator's conduction edge over the channel's valence edge was 0.68 eV off (root mean square), where 0.5 was allowed and predicting no change gives 0.70. A change of insulator was 0.69 eV off for electrons, against 0.64, and 0.87 for holes, against 0.92. Without silica, both were about twice as far off as predicting no change. Against internal photoemission, the conduction edges of insulators other than silica lay 0.5 eV too low on silicon, on average, and 0.5 eV too high on germanium. Barriers for holes were 0.7 eV too high on average, and Al₂O₃'s and HfO₂'s on silicon 0.9 to 2.3 eV too high. Nine of the alloy channels weren't compared, SiGe among them. The channel's gap, which the barrier for electrons subtracts, is unchecked, as are the density, the permittivity and the bonds.", "properties": {}}, "caveats": ["The potential feels no long-range field, and it sets where the ions near the interface end up, and so the interface's dipole. Melting eight pairs again in r²SCAN moved their mean barriers by up to 0.7 eV, and the standard errors leave that out.", "A stack has a gap if r²SCAN gives it over 0.3 eV at its one k-point. The others are averaged in, and the mean is unsound if they are the majority.", "By our own rule, a cell is partly crystallised if its cations' strongest Bragg peak is over half a perfect crystal's. Glassy ones have 0.15 to 0.4 of it, and some lie between.", "The hybrid's gaps of these glasses can miss those of real films by about 2 eV either way. Silica's is 9.9 eV against a measured 8.9 (Afanas'ev and Stesmans, 2000)."], "this_stack": {"electron_barrier_ev": 2.035, "hole_barrier_ev": 2.984, "r2scan_gap_at_one_k_point_ev": 0.966}, "mean_of_all_stacks": {"electron_barrier_ev": 2.164, "hole_barrier_ev": 2.856, "percent_with_a_gap": 90.0}, "partly_crystallised": false, "strongest_bragg_peak_of_the_cations": 0.251, "mean_atom_of_the_channel_faces": {"bonds_to_insulator_anions": 2.062, "bonds_to_insulator_cations": 0.0, "bonds_along_the_face": 0.0, "share_with_under_four_bonds": 0.0}, "largest_force_left_ev_angstrom": 0.282, "quench_ps": 13.8, "structure_from_learned_potential": {"lattice_angstrom": [[11.229, 0.0, 0.0], [0.0, 11.229, 0.0], [0.0, 0.0, 31.271]], "sites_fractional": [["Ge", 0.9805, 0.9754, 0.4473], ["Ge", 0.2551, 0.2629, 0.4469], ["Ge", 0.0036, 0.4887, 0.442], ["Ge", 0.2778, 0.806, 0.4694], ["Ge", 0.4981, 0.999, 0.4569], ["Ge", 0.7797, 0.2669, 0.4573], ["Ge", 0.4637, 0.4845, 0.4486], ["Ge", 0.7612, 0.7677, 0.4395], ["Ge", 0.3739, 0.1186, 0.4071], ["Ge", 0.3611, 0.6397, 0.4058], ["Ge", 0.8695, 0.122, 0.4045], ["Ge", 0.8783, 0.6244, 0.4008], ["Si", 0.1345, 0.377, 0.3973], ["Si", 0.1395, 0.8728, 0.4085], ["Si", 0.6263, 0.3774, 0.4112], ["Si", 0.6268, 0.8942, 0.4024], ["Si", 0.2494, 0.9989, 0.3611], ["Si", 0.2558, 0.5068, 0.358], ["Si", 0.7495, 0.0053, 0.3579], ["Si", 0.7457, 0.4962, 0.3613], ["Ge", 0.0006, 0.2486, 0.3595], ["Ge", 0.0106, 0.7535, 0.3604], ["Ge", 0.5049, 0.2496, 0.3633], ["Ge", 0.5026, 0.7535, 0.3613], ["Ge", 0.1264, 0.1236, 0.3142], ["Ge", 0.3736, 0.3764, 0.3142], ["Ge", 0.1264, 0.6236, 0.3142], ["Ge", 0.3736, 0.8764, 0.3142], ["Ge", 0.6264, 0.1236, 0.3142], ["Ge", 0.8736, 0.3764, 0.3142], ["Ge", 0.6264, 0.6236, 0.3142], ["Ge", 0.8736, 0.8764, 0.3142], ["Ge", 0.0014, 0.9986, 0.2683], ["Ge", 0.2486, 0.2514, 0.2683], ["Ge", 0.0014, 0.4986, 0.2683], ["Ge", 0.2486, 0.7514, 0.2683], ["Ge", 0.5014, 0.9986, 0.2683], ["Ge", 0.7486, 0.2514, 0.2683], ["Ge", 0.5014, 0.4986, 0.2683], ["Ge", 0.7486, 0.7514, 0.2683], ["Ge", 0.3736, 0.1236, 0.2234], ["Ge", 0.3736, 0.6236, 0.2234], ["Ge", 0.8736, 0.1236, 0.2234], ["Ge", 0.8736, 0.6236, 0.2234], ["Si", 0.1264, 0.3764, 0.2234], ["Si", 0.1264, 0.8764, 0.2234], ["Si", 0.6264, 0.3764, 0.2234], ["Si", 0.6264, 0.8764, 0.2234], ["Si", 0.2486, 0.9986, 0.1795], ["Si", 0.2486, 0.4986, 0.1795], ["Si", 0.7486, 0.9986, 0.1795], ["Si", 0.7486, 0.4986, 0.1795], ["Ge", 0.0014, 0.2514, 0.1795], ["Ge", 0.0014, 0.7514, 0.1795], ["Ge", 0.5014, 0.2514, 0.1795], ["Ge", 0.5014, 0.7514, 0.1795], ["Ge", 0.1264, 0.1236, 0.1347], ["Ge", 0.3736, 0.3764, 0.1347], ["Ge", 0.1264, 0.6236, 0.1347], ["Ge", 0.3736, 0.8764, 0.1347], ["Ge", 0.6264, 0.1236, 0.1347], ["Ge", 0.8736, 0.3764, 0.1347], ["Ge", 0.6264, 0.6236, 0.1347], ["Ge", 0.8736, 0.8764, 0.1347], ["Ge", 0.0068, 0.9973, 0.0889], ["Ge", 0.2496, 0.2483, 0.0876], ["Ge", 0.0011, 0.5031, 0.0863], ["Ge", 0.2494, 0.7477, 0.0873], ["Ge", 0.5, 0.0021, 0.0882], ["Ge", 0.7448, 0.2537, 0.0886], ["Ge", 0.511, 0.4947, 0.0873], ["Ge", 0.7504, 0.747, 0.0877], ["Ge", 0.3716, 0.1203, 0.0404], ["Ge", 0.3815, 0.6178, 0.0449], ["Ge", 0.879, 0.1301, 0.0489], ["Ge", 0.8699, 0.6231, 0.0376], ["Si", 0.1344, 0.3818, 0.044], ["Si", 0.1267, 0.8742, 0.0416], ["Si", 0.6361, 0.3767, 0.0378], ["Si", 0.6304, 0.8799, 0.0464], ["Si", 0.2785, 0.9603, 0.9985], ["Si", 0.2735, 0.486, 0.0004], ["Si", 0.7666, 0.9988, 0.007], ["Si", 0.7865, 0.4687, 0.9904], ["Ge", 0.997, 0.2607, 0.004], ["Ge", 0.9707, 0.7843, 0.9945], ["Ge", 0.4788, 0.2726, 0.9962], ["Ge", 0.5003, 0.7569, 0.0015], ["O", 0.2323, 0.996, 0.9508], ["O", 0.3846, 0.8649, 0.9862], ["O", 0.9702, 0.1491, 0.5684], ["O", 0.3481, 0.7363, 0.8789], ["O", 0.2705, 0.6712, 0.4991], ["O", 0.8055, 0.2226, 0.5119], ["O", 0.1349, 0.3722, 0.9032], ["Ta", 0.8146, 0.235, 0.5804], ["Y", 0.6626, 0.8913, 0.928], ["O", 0.4492, 0.3884, 0.766], ["Y", 0.6407, 0.5938, 0.89], ["O", 0.2328, 0.1657, 0.6782], ["Ta", 0.0386, 0.4975, 0.5958], ["O", 0.0244, 0.3911, 0.8274], ["O", 0.8897, 0.7859, 0.707], ["O", 0.9954, 0.8662, 0.5653], ["Ta", 0.8152, 0.3209, 0.6979], ["O", 0.3504, 0.377, 0.4701], ["O", 0.8511, 0.8974, 0.9815], ["Y", 0.3256, 0.9991, 0.6422], ["Y", 0.7936, 0.5339, 0.789], ["Ta", 0.2742, 0.7901, 0.7486], ["Y", 0.3048, 0.4938, 0.5361], ["Y", 0.7108, 0.7164, 0.684], ["O", 0.1715, 0.2021, 0.7865], ["O", 0.4703, 0.154, 0.7316], ["O", 0.4022, 0.3376, 0.6725], ["Y", 0.9643, 0.239, 0.7866], ["O", 0.1428, 0.9636, 0.6302], ["O", 0.2844, 0.9699, 0.8658], ["O", 0.4125, 0.3502, 0.5775], ["O", 0.9114, 0.363, 0.4602], ["O", 0.7198, 0.779, 0.8756], ["O", 0.1568, 0.6008, 0.5717], ["Y", 0.5022, 0.9456, 0.7373], ["Y", 0.8424, 0.9618, 0.5385], ["Ta", 0.3865, 0.6893, 0.6392], ["Y", 0.9629, 0.0849, 0.9064], ["Y", 0.5452, 0.7106, 0.5199], ["O", 0.3164, 0.9407, 0.7803], ["O", 0.6452, 0.3682, 0.6742], ["O", 0.7376, 0.0758, 0.5831], ["O", 0.5214, 0.127, 0.6379], ["Ta", 0.7766, 0.6795, 0.5815], ["O", 0.6884, 0.6204, 0.7429], ["Y", 0.0608, 0.0771, 0.6928], ["Y", 0.0218, 0.2904, 0.5176], ["O", 0.1534, 0.4289, 0.7429], ["Y", 0.5009, 0.58, 0.7537], ["O", 0.7505, 0.5046, 0.9421], ["O", 0.3634, 0.3808, 0.9837], ["O", 0.036, 0.169, 0.962], ["O", 0.0127, 0.7614, 0.9411], ["Y", 0.2595, 0.2937, 0.6198], ["Y", 0.3705, 0.0957, 0.9105], ["Ta", 0.5337, 0.2369, 0.6831], ["O", 0.9824, 0.6184, 0.7629], ["O", 0.9944, 0.6207, 0.6357], ["O", 0.8408, 0.5578, 0.8607], ["O", 0.7833, 0.0147, 0.8897], ["O", 0.4722, 0.4957, 0.8934], ["O", 0.3465, 0.8677, 0.6988], ["O", 0.3958, 0.8381, 0.6119], ["O", 0.6578, 0.6841, 0.4675], ["Y", 0.9367, 0.7334, 0.8721], ["O", 0.2698, 0.4431, 0.8342], ["Y", 0.1515, 0.004, 0.8145], ["O", 0.8896, 0.4615, 0.6939], ["O", 0.5943, 0.9875, 0.7973], ["O", 0.154, 0.3739, 0.5634], ["Y", 0.7378, 0.0208, 0.6532], ["O", 0.6074, 0.5323, 0.8198], ["Y", 0.4994, 0.1784, 0.5631], ["O", 0.7237, 0.5897, 0.6309], ["O", 0.6021, 0.2433, 0.8441], ["Y", 0.0827, 0.5531, 0.6962], ["Y", 0.5789, 0.4666, 0.6063], ["Y", 0.288, 0.5536, 0.8974], ["O", 0.1084, 0.416, 0.6429], ["O", 0.189, 0.8818, 0.5097], ["O", 0.11, 0.6421, 0.8692], ["O", 0.9032, 0.3816, 0.9801], ["O", 0.2474, 0.6321, 0.6601], ["O", 0.7133, 0.8064, 0.5449], ["Y", 0.4708, 0.383, 0.8368], ["Y", 0.6551, 0.184, 0.781], ["O", 0.8872, 0.8018, 0.8046], ["Y", 0.7632, 0.9398, 0.8259], ["O", 0.9504, 0.2247, 0.7162], ["O", 0.8739, 0.8587, 0.4704], ["O", 0.2251, 0.5696, 0.9629], ["O", 0.4799, 0.5345, 0.5015], ["Y", 0.4343, 0.8734, 0.8386], ["O", 0.3068, 0.117, 0.5843], ["O", 0.6952, 0.0636, 0.9688], ["O", 0.7865, 0.3424, 0.7626], ["O", 0.1807, 0.2062, 0.4916], ["O", 0.4553, 0.7716, 0.7723], ["O", 0.3265, 0.2322, 0.8642], ["O", 0.691, 0.1654, 0.7074], ["O", 0.0688, 0.1607, 0.8554], ["O", 0.5055, 0.2178, 0.9439], ["Y", 0.1407, 0.5609, 0.8], ["O", 0.1235, 0.7714, 0.7114], ["O", 0.6539, 0.5845, 0.5563], ["O", 0.9154, 0.3832, 0.574], ["O", 0.5254, 0.9883, 0.893], ["O", 0.8237, 0.1112, 0.8016], ["O", 0.4285, 0.8622, 0.4796], ["O", 0.8497, 0.2539, 0.8985], ["O", 0.4229, 0.5934, 0.5908], ["Ta", 0.9887, 0.7986, 0.7541], ["O", 0.656, 0.303, 0.5779], ["Y", 0.2874, 0.2955, 0.7376], ["Y", 0.9981, 0.8261, 0.6388], ["Ta", 0.1744, 0.3009, 0.8516], ["Y", 0.6736, 0.1781, 0.9041], ["O", 0.0675, 0.5176, 0.4923], ["O", 0.9188, 0.6208, 0.5576], ["Y", 0.9354, 0.4197, 0.8993], ["Y", 0.1322, 0.0193, 0.5553], ["O", 0.6327, 0.897, 0.6911], ["O", 0.5361, 0.0821, 0.5023], ["O", 0.9191, 0.9944, 0.6617], ["O", 0.2915, 0.6245, 0.7555], ["O", 0.0342, 0.9719, 0.7544], ["O", 0.9935, 0.0437, 0.4977], ["O", 0.0389, 0.916, 0.8709], ["O", 0.7988, 0.8107, 0.6231], ["Y", 0.1907, 0.8304, 0.9045], ["O", 0.5744, 0.7261, 0.9523], ["Y", 0.0755, 0.7105, 0.5241], ["O", 0.8272, 0.2385, 0.6409], ["O", 0.5069, 0.6461, 0.6788], ["O", 0.1456, 0.7858, 0.7927]]}, "structure_after_r2scan": {"lattice_angstrom": [[11.229, 0.0, 0.0], [0.0, 11.229, 0.0], [0.0, 0.0, 31.271]], "sites_fractional": [["Ge", 0.974, 0.9772, 0.4477], ["Ge", 0.2471, 0.2674, 0.4465], ["Ge", 0.9967, 0.4884, 0.4419], ["Ge", 0.2574, 0.8162, 0.4705], ["Ge", 0.4867, 0.9994, 0.4561], ["Ge", 0.7718, 0.2683, 0.4558], ["Ge", 0.4501, 0.4912, 0.4477], ["Ge", 0.7596, 0.7672, 0.4388], ["Ge", 0.3683, 0.1235, 0.4068], ["Ge", 0.3471, 0.6434, 0.404], ["Ge", 0.8627, 0.1212, 0.4041], ["Ge", 0.8757, 0.6253, 0.4], ["Si", 0.1293, 0.38, 0.3971], ["Si", 0.1362, 0.8787, 0.4086], ["Si", 0.6187, 0.3825, 0.4122], ["Si", 0.6218, 0.8924, 0.4032], ["Si", 0.249, 0.0004, 0.3603], ["Si", 0.2546, 0.5045, 0.3568], ["Si", 0.7453, 0.0021, 0.3577], ["Si", 0.7436, 0.4954, 0.3609], ["Ge", 0.9983, 0.2475, 0.3594], ["Ge", 0.0108, 0.7537, 0.3604], ["Ge", 0.5044, 0.2515, 0.3629], ["Ge", 0.4989, 0.7493, 0.3611], ["Ge", 0.1264, 0.1236, 0.3142], ["Ge", 0.3736, 0.3764, 0.3142], ["Ge", 0.1264, 0.6236, 0.3142], ["Ge", 0.3736, 0.8764, 0.3142], ["Ge", 0.6264, 0.1236, 0.3142], ["Ge", 0.8736, 0.3764, 0.3142], ["Ge", 0.6264, 0.6236, 0.3142], ["Ge", 0.8736, 0.8764, 0.3142], ["Ge", 0.0014, 0.9986, 0.2683], ["Ge", 0.2486, 0.2514, 0.2683], ["Ge", 0.0014, 0.4986, 0.2683], ["Ge", 0.2486, 0.7514, 0.2683], ["Ge", 0.5014, 0.9986, 0.2683], ["Ge", 0.7486, 0.2514, 0.2683], ["Ge", 0.5014, 0.4986, 0.2683], ["Ge", 0.7486, 0.7514, 0.2683], ["Ge", 0.3736, 0.1236, 0.2234], ["Ge", 0.3736, 0.6236, 0.2234], ["Ge", 0.8736, 0.1236, 0.2234], ["Ge", 0.8736, 0.6236, 0.2234], ["Si", 0.1264, 0.3764, 0.2234], ["Si", 0.1264, 0.8764, 0.2234], ["Si", 0.6264, 0.3764, 0.2234], ["Si", 0.6264, 0.8764, 0.2234], ["Si", 0.2486, 0.9986, 0.1795], ["Si", 0.2486, 0.4986, 0.1795], ["Si", 0.7486, 0.9986, 0.1795], ["Si", 0.7486, 0.4986, 0.1795], ["Ge", 0.0014, 0.2514, 0.1795], ["Ge", 0.0014, 0.7514, 0.1795], ["Ge", 0.5014, 0.2514, 0.1795], ["Ge", 0.5014, 0.7514, 0.1795], ["Ge", 0.1264, 0.1236, 0.1347], ["Ge", 0.3736, 0.3764, 0.1347], ["Ge", 0.1264, 0.6236, 0.1347], ["Ge", 0.3736, 0.8764, 0.1347], ["Ge", 0.6264, 0.1236, 0.1347], ["Ge", 0.8736, 0.3764, 0.1347], ["Ge", 0.6264, 0.6236, 0.1347], ["Ge", 0.8736, 0.8764, 0.1347], ["Ge", 0.0037, 0.9998, 0.0888], ["Ge", 0.2467, 0.2498, 0.0878], ["Ge", 0.9988, 0.5031, 0.0864], ["Ge", 0.2474, 0.7487, 0.0881], ["Ge", 0.5003, 0.0014, 0.0887], ["Ge", 0.7437, 0.2538, 0.0886], ["Ge", 0.5079, 0.4965, 0.0878], ["Ge", 0.75, 0.7469, 0.088], ["Ge", 0.37, 0.1204, 0.0415], ["Ge", 0.3744, 0.6165, 0.0453], ["Ge", 0.873, 0.128, 0.0472], ["Ge", 0.8664, 0.6222, 0.0371], ["Si", 0.1273, 0.3791, 0.0433], ["Si", 0.1233, 0.8741, 0.0421], ["Si", 0.6306, 0.3766, 0.0379], ["Si", 0.6284, 0.8774, 0.0463], ["Si", 0.277, 0.9611, 0.0009], ["Si", 0.2662, 0.4844, 0.0009], ["Si", 0.7618, 0.9941, 0.0054], ["Si", 0.7766, 0.4705, 0.9903], ["Ge", 0.9882, 0.2609, 0.0019], ["Ge", 0.9676, 0.7828, 0.995], ["Ge", 0.4725, 0.2732, 0.9972], ["Ge", 0.4945, 0.7547, 0.0034], ["O", 0.2272, 0.9987, 0.9536], ["O", 0.3814, 0.8655, 0.987], ["O", 0.953, 0.1535, 0.5685], ["O", 0.3276, 0.7392, 0.8806], ["O", 0.2389, 0.6757, 0.4951], ["O", 0.7902, 0.2249, 0.511], ["O", 0.1065, 0.3749, 0.9009], ["Ta", 0.7966, 0.2409, 0.5806], ["Y", 0.6302, 0.892, 0.9275], ["O", 0.4302, 0.3852, 0.7651], ["Y", 0.6122, 0.5974, 0.8896], ["O", 0.2089, 0.1707, 0.6779], ["Ta", 0.0189, 0.5043, 0.5944], ["O", 0.9967, 0.3921, 0.8254], ["O", 0.8648, 0.7935, 0.709], ["O", 0.975, 0.8715, 0.5663], ["Ta", 0.7922, 0.3233, 0.6988], ["O", 0.3421, 0.3816, 0.4701], ["O", 0.8523, 0.8977, 0.9807], ["Y", 0.3051, 0.0043, 0.6429], ["Y", 0.7725, 0.5359, 0.7903], ["Ta", 0.2533, 0.7919, 0.75], ["Y", 0.2842, 0.504, 0.5347], ["Y", 0.6895, 0.7177, 0.6847], ["O", 0.1512, 0.2083, 0.7871], ["O", 0.4446, 0.1518, 0.7294], ["O", 0.382, 0.3394, 0.6713], ["Y", 0.9341, 0.2329, 0.7881], ["O", 0.1228, 0.9678, 0.6312], ["O", 0.2716, 0.9757, 0.867], ["O", 0.3936, 0.3545, 0.5763], ["O", 0.9053, 0.36, 0.4584], ["O", 0.6305, 0.7906, 0.867], ["O", 0.135, 0.6093, 0.5702], ["Y", 0.4784, 0.9455, 0.7371], ["Y", 0.8274, 0.9713, 0.5376], ["Ta", 0.3625, 0.6941, 0.6407], ["Y", 0.9379, 0.0836, 0.9054], ["Y", 0.5389, 0.7214, 0.5157], ["O", 0.2961, 0.9415, 0.7808], ["O", 0.6242, 0.3709, 0.6751], ["O", 0.7214, 0.0811, 0.5831], ["O", 0.5034, 0.13, 0.6366], ["Ta", 0.7566, 0.6859, 0.5823], ["O", 0.6676, 0.6248, 0.7444], ["Y", 0.0392, 0.0811, 0.6939], ["Y", 0.0085, 0.2933, 0.5173], ["O", 0.1331, 0.4333, 0.741], ["Y", 0.4812, 0.5809, 0.7548], ["O", 0.7362, 0.5084, 0.9425], ["O", 0.3575, 0.3807, 0.9844], ["O", 0.021, 0.1739, 0.9578], ["O", 0.0108, 0.7577, 0.9414], ["Y", 0.2399, 0.3001, 0.619], ["Y", 0.3501, 0.108, 0.9118], ["Ta", 0.513, 0.2379, 0.6824], ["O", 0.9591, 0.623, 0.7628], ["O", 0.9707, 0.6265, 0.6348], ["O", 0.817, 0.5725, 0.862], ["O", 0.763, 0.0006, 0.8886], ["O", 0.4466, 0.4978, 0.8924], ["O", 0.323, 0.8677, 0.6993], ["O", 0.3734, 0.8423, 0.6132], ["O", 0.6597, 0.681, 0.4678], ["Y", 0.9356, 0.7355, 0.8724], ["O", 0.2462, 0.443, 0.8322], ["Y", 0.1342, 0.0046, 0.8161], ["O", 0.8672, 0.4639, 0.6949], ["O", 0.5649, 0.9928, 0.7969], ["O", 0.1361, 0.382, 0.5633], ["Y", 0.7168, 0.0221, 0.6529], ["O", 0.5852, 0.5282, 0.8196], ["Y", 0.4797, 0.1832, 0.5624], ["O", 0.7043, 0.5925, 0.631], ["O", 0.573, 0.242, 0.8445], ["Y", 0.0574, 0.5575, 0.6954], ["Y", 0.5562, 0.4726, 0.6064], ["Y", 0.2622, 0.5538, 0.8965], ["O", 0.0877, 0.4239, 0.6418], ["O", 0.1727, 0.8878, 0.5123], ["O", 0.0909, 0.6352, 0.8672], ["O", 0.8913, 0.3818, 0.9788], ["O", 0.2212, 0.6406, 0.6605], ["O", 0.7005, 0.8148, 0.5446], ["Y", 0.4457, 0.3836, 0.8366], ["Y", 0.625, 0.1866, 0.7811], ["O", 0.869, 0.8062, 0.8073], ["Y", 0.7313, 0.9342, 0.8247], ["O", 0.9257, 0.2248, 0.7176], ["O", 0.8724, 0.8551, 0.4711], ["O", 0.2161, 0.5664, 0.9632], ["O", 0.4587, 0.5501, 0.5001], ["Y", 0.424, 0.8736, 0.8405], ["O", 0.287, 0.1218, 0.5853], ["O", 0.6884, 0.0586, 0.9674], ["O", 0.7612, 0.3432, 0.7631], ["O", 0.1698, 0.2143, 0.4912], ["O", 0.4339, 0.7737, 0.7727], ["O", 0.2998, 0.2372, 0.8645], ["O", 0.6683, 0.1675, 0.7074], ["O", 0.0412, 0.1601, 0.8535], ["O", 0.4952, 0.221, 0.9441], ["Y", 0.1175, 0.5597, 0.7983], ["O", 0.0997, 0.7769, 0.713], ["O", 0.6288, 0.5966, 0.5579], ["O", 0.8973, 0.3876, 0.5733], ["O", 0.5038, 0.0023, 0.8949], ["O", 0.7902, 0.1104, 0.8024], ["O", 0.4126, 0.8623, 0.478], ["O", 0.8249, 0.2526, 0.8957], ["O", 0.3953, 0.5938, 0.5935], ["Ta", 0.9665, 0.8032, 0.7553], ["O", 0.6384, 0.3088, 0.5779], ["Y", 0.265, 0.2981, 0.7364], ["Y", 0.9778, 0.8322, 0.6393], ["Ta", 0.1482, 0.3021, 0.8493], ["Y", 0.6512, 0.1714, 0.9024], ["O", 0.0509, 0.5156, 0.4937], ["O", 0.8962, 0.6257, 0.5568], ["Y", 0.9092, 0.4207, 0.8984], ["Y", 0.1138, 0.0234, 0.5575], ["O", 0.6122, 0.8989, 0.6916], ["O", 0.5198, 0.0795, 0.5029], ["O", 0.8986, 0.999, 0.6622], ["O", 0.2714, 0.6264, 0.7568], ["O", 0.01, 0.9782, 0.7567], ["O", 0.9817, 0.0489, 0.4977], ["O", 0.0296, 0.9181, 0.8733], ["O", 0.7761, 0.8155, 0.6244], ["Y", 0.1833, 0.8411, 0.9085], ["O", 0.5627, 0.721, 0.9533], ["Y", 0.0509, 0.7178, 0.5227], ["O", 0.8085, 0.2444, 0.641], ["O", 0.4847, 0.6479, 0.6795], ["O", 0.1238, 0.7892, 0.7935]]}, "definitions": "The barrier for holes is the channel's valence edge less the insulator's, and that for electrons is the insulator's conduction edge less the channel's. By our own rule, the glass's valence edge passes over one filled level for every 20 anions, which in oxides usually puts it 0.2 to 0.7 eV under the highest, and with nitrogen can put it further. Its conduction edge passes over up to as many empty levels that are spread over fewer than ten atoms.", "run_times": ["r²SCAN and HSE06 on the channel's crystal in our DFT code (8 atoms): 227 s on 16 vCPUs (AMD EPYC).", "melt, quench and vibrations of the glass with PET-MAD, 6 runs (97 atoms): 1,615 to 3,636 s each on 4 vCPUs (AMD EPYC).", "r²SCAN relaxation of the glass in our DFT code, 6 runs (97 atoms): 122 to 611 s each on 16 vCPUs (AMD EPYC, Intel Xeon).", "levels of the glass in our DFT code, once with HSE06 and twice with dielectric-dependent PBE0, 6 runs (97 atoms): 213 to 469 s each on 16 vCPUs (AMD EPYC, Intel Xeon).", "melt and quench of the insulator on the channel with PET-MAD, 10 runs (223 atoms): 535 to 1,712 s each on 16 vCPUs (AMD EPYC, Intel Xeon).", "r²SCAN relaxation of the stack in our DFT code, 10 runs (223 atoms): 202 to 506 s each on 16 vCPUs (AMD EPYC, Intel Xeon)."]}